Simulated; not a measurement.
{"formula": "Sr2In2O5", "space_group": "Ima2", "property": "Raman spectrum", "method": {"name": "harmonic modes at Γ, from force constants, Born charges and Raman tensors by perturbation theory in r²SCAN, with Placzek's formula for a powder's areas at 532 nm and 300 K, off resonance", "program": "The DFT code, with our own scripts for the modes, their symmetries and their areas", "known_error": "In our tests on 40 insulators, half of 110 measured Raman lines were met within 1.4%, and nine in ten within 7%; the line of largest area was the one that is measured strongest in 8 of 10 crystals (whose spectra we took from memory), and no efficiency was set against a measured one."}, "notes": ["Strongest means of largest area. Widths aren't calculated, and a narrow line may stand taller.", "Only a few kinds of bond are examined in naming a mode's motion, so it may also stretch others.", "Polar modes are given at their transverse frequencies, with only the Raman area that is scattered within about 15 cm⁻¹ of those. Their longitudinal and oblique waves scatter at other frequencies, and are left out of the lines, the total and the shares.", "The remaining notes are on the crystal's structure and ground state.", "The gap of an oxide of Zn, Cd, In or tetravalent Sn in r²SCAN is often half the real one."], "caution": "Some of these results are doubtful; see the notes after them.", "structure": {"cell": {"a": 15.862, "b": 6.066, "c": 5.837}, "sites": [["Sr", "8c", 0.107, 0.025, 0], ["In", "4a", 0, 0, 0.4866], ["In", "4b", 0.25, 0.5634, 0.028], ["O", "4b", 0.25, 0.6178, 0.3858], ["O", "8c", 0.0161, 0.7442, 0.2403], ["O", "8c", 0.1385, 0.0782, 0.4436]], "relaxed_in": "r²SCAN", "starting_structure": "a measured one from the Crystallography Open Database"}, "values": {"lines_allowed_by_symmetry": 51, "strongest_line_cm-1": 634, "strongest_line_percent_of_area": 51, "strongest_line_efficiency_1e-9_per_cm_per_sr": 220, "total_efficiency_1e-9_per_cm_per_sr": 440, "lines": [{"frequency_cm-1": 76, "symmetry": "B1", "area_percent_of_strongest": "<1", "kinetic_energy_and_motion": "Sr 54%, O 45%"}, {"frequency_cm-1": 90, "symmetry": "A1", "area_percent_of_strongest": 9, "kinetic_energy_and_motion": "In 53%, Sr 30%, O 16%"}, {"frequency_cm-1": 100, "symmetry": "B2", "area_percent_of_strongest": "<1", "kinetic_energy_and_motion": "In 58%, Sr 32%"}, {"frequency_cm-1": 103, "symmetry": "A1", "area_percent_of_strongest": 6, "kinetic_energy_and_motion": "In 58%, Sr 30%"}, {"frequency_cm-1": 104, "symmetry": "A2", "area_percent_of_strongest": "<1", "kinetic_energy_and_motion": "Sr 84%"}, {"frequency_cm-1": 111, "symmetry": "B2", "area_percent_of_strongest": "<1", "kinetic_energy_and_motion": "Sr 83%"}, {"frequency_cm-1": 115, "symmetry": "A2", "area_percent_of_strongest": 2, "kinetic_energy_and_motion": "Sr 92%"}, {"frequency_cm-1": 123, "symmetry": "B2", "area_percent_of_strongest": "<1", "kinetic_energy_and_motion": "Sr 45%, In 42%"}, {"frequency_cm-1": 123, "symmetry": "B1", "area_percent_of_strongest": "<1", "kinetic_energy_and_motion": "O 45%, Sr 43%"}, {"frequency_cm-1": 130, "symmetry": "B1", "area_percent_of_strongest": "<1", "kinetic_energy_and_motion": "Sr 66%, In 29%"}, {"frequency_cm-1": 138, "symmetry": "B1", "area_percent_of_strongest": "<1", "kinetic_energy_and_motion": "Sr 50%, In 31%, O 19%"}, {"frequency_cm-1": 138, "symmetry": "B2", "area_percent_of_strongest": "<1", "kinetic_energy_and_motion": "In 79%"}, {"frequency_cm-1": 143, "symmetry": "A1", "area_percent_of_strongest": 5, "kinetic_energy_and_motion": "Sr 46%, In 32%, O 22%"}, {"frequency_cm-1": 145, "symmetry": "A2", "area_percent_of_strongest": "<1", "kinetic_energy_and_motion": "Sr 88%"}, {"frequency_cm-1": 151, "symmetry": "B2", "area_percent_of_strongest": "<1", "kinetic_energy_and_motion": "O 45%, In 31%, Sr 24%"}, {"frequency_cm-1": 152, "symmetry": "A2", "area_percent_of_strongest": 1, "kinetic_energy_and_motion": "In 80%"}, {"frequency_cm-1": 163, "symmetry": "B1", "area_percent_of_strongest": 2, "kinetic_energy_and_motion": "In 44%, O 35%, Sr 21%"}, {"frequency_cm-1": 171, "symmetry": "B2", "area_percent_of_strongest": 1, "kinetic_energy_and_motion": "Sr 51%, In 42%"}, {"frequency_cm-1": 174, "symmetry": "A1", "area_percent_of_strongest": 3, "kinetic_energy_and_motion": "Sr 50%, In 41%"}, {"frequency_cm-1": 184, "symmetry": "A1", "area_percent_of_strongest": 4, "kinetic_energy_and_motion": "Sr 82%"}, {"frequency_cm-1": 189, "symmetry": "A2", "area_percent_of_strongest": "<1", "kinetic_energy_and_motion": "O 78%, In 18%"}, {"frequency_cm-1": 201, "symmetry": "B2", "area_percent_of_strongest": "<1", "kinetic_energy_and_motion": "O 54%, In 37%"}, {"frequency_cm-1": 202, "symmetry": "B1", "area_percent_of_strongest": 2, "kinetic_energy_and_motion": "O 67%, In 30%"}, {"frequency_cm-1": 205, "symmetry": "A1", "area_percent_of_strongest": 5, "kinetic_energy_and_motion": "O 76%"}, {"frequency_cm-1": 235, "symmetry": "A1", "area_percent_of_strongest": 2, "kinetic_energy_and_motion": "O 83%"}, {"frequency_cm-1": 237, "symmetry": "A2", "area_percent_of_strongest": "<1", "kinetic_energy_and_motion": "O 85%"}, {"frequency_cm-1": 244, "symmetry": "A1", "area_percent_of_strongest": 3, "kinetic_energy_and_motion": "O 83%"}, {"frequency_cm-1": 246, "symmetry": "B1", "area_percent_of_strongest": 2, "kinetic_energy_and_motion": "In 56%, O 26%, Sr 19%"}, {"frequency_cm-1": 264, "symmetry": "B2", "area_percent_of_strongest": "<1", "kinetic_energy_and_motion": "O 83%"}, {"frequency_cm-1": 269, "symmetry": "A2", "area_percent_of_strongest": "<1", "kinetic_energy_and_motion": "O 64%, In 29%"}, {"frequency_cm-1": 272, "symmetry": "B1", "area_percent_of_strongest": "<1", "kinetic_energy_and_motion": "O 73%, In 22%"}, {"frequency_cm-1": 282, "symmetry": "A2", "area_percent_of_strongest": "<1", "kinetic_energy_and_motion": "O 61%, In 28%"}, {"frequency_cm-1": 292, "symmetry": "B2", "area_percent_of_strongest": 1, "kinetic_energy_and_motion": "O 90%"}, {"frequency_cm-1": 307, "symmetry": "B2", "area_percent_of_strongest": 1, "kinetic_energy_and_motion": "O 93%"}, {"frequency_cm-1": 312, "symmetry": "B1", "area_percent_of_strongest": "<1", "kinetic_energy_and_motion": "O 84%"}, {"frequency_cm-1": 321, "symmetry": "A2", "area_percent_of_strongest": 4, "kinetic_energy_and_motion": "O 95%"}, {"frequency_cm-1": 326, "symmetry": "A1", "area_percent_of_strongest": 19, "kinetic_energy_and_motion": "O 89%"}, {"frequency_cm-1": 358, "symmetry": "A1", "area_percent_of_strongest": 7, "kinetic_energy_and_motion": "O 96%"}, {"frequency_cm-1": 385, "symmetry": "B1", "area_percent_of_strongest": "<1", "kinetic_energy_and_motion": "O 95%"}, {"frequency_cm-1": 386, "symmetry": "B2", "area_percent_of_strongest": 1, "kinetic_energy_and_motion": "O 90%; stretches In–O"}, {"frequency_cm-1": 399, "symmetry": "A2", "area_percent_of_strongest": "<1", "kinetic_energy_and_motion": "O 99%"}, {"frequency_cm-1": 438, "symmetry": "B1", "area_percent_of_strongest": "<1", "kinetic_energy_and_motion": "O 100%; stretches In–O"}, {"frequency_cm-1": 508, "symmetry": "A1", "area_percent_of_strongest": 1, "kinetic_energy_and_motion": "O 95%; stretches In–O"}, {"frequency_cm-1": 530, "symmetry": "B2", "area_percent_of_strongest": "<1", "kinetic_energy_and_motion": "O 94%; stretches In–O"}, {"frequency_cm-1": 560, "symmetry": "A2", "area_percent_of_strongest": 5, "kinetic_energy_and_motion": "O 91%; stretches In–O"}, {"frequency_cm-1": 582, "symmetry": "A1", "area_percent_of_strongest": 1, "kinetic_energy_and_motion": "O 94%; stretches In–O"}, {"frequency_cm-1": 594, "symmetry": "B1", "area_percent_of_strongest": 1, "kinetic_energy_and_motion": "O 90%; stretches In–O"}, {"frequency_cm-1": 602, "symmetry": "B2", "area_percent_of_strongest": "<1", "kinetic_energy_and_motion": "O 95%; stretches In–O"}, {"frequency_cm-1": 623, "symmetry": "B2", "area_percent_of_strongest": "<1", "kinetic_energy_and_motion": "O 99%; stretches In–O"}, {"frequency_cm-1": 634, "symmetry": "A1", "area_percent_of_strongest": 100, "kinetic_energy_and_motion": "O 97%; stretches In–O"}, {"frequency_cm-1": 688, "symmetry": "A2", "area_percent_of_strongest": "<1", "kinetic_energy_and_motion": "O 99%; stretches In–O"}], "optical_modes_by_where_symmetry_allows_them": {"Raman": "12A2", "Raman and infrared": "13A1 + 12B1 + 14B2"}, "mean_electronic_permittivity": 3.86}, "ground_state": {"method": "r²SCAN", "program": "dft", "energy_above_hull_meV_per_atom": 46, "magnetic_order": "none"}, "notes_on_the_results": {"notes": ["In the vibration at 634 cm⁻¹, with the largest move of an atom taken as 0.1 Å, the first-order changes of length include −0.08 to +0.10 Å for In–O (2.03 to 2.26 Å long, and changing most at 2.03) and −0.05 to +0.01 Å for Sr–O (2.48 to 2.81 Å long, and changing most at 2.48).", "With a least direct gap of only 1.47 eV in r²SCAN, the Raman strengths are rough, and in our test a gap of 1.2 eV gave ZnO the wrong strongest line. They grow fast as a gap narrows, so any error in the gap shows in them, and a laser of 2.33 eV that is near the real gap, or above it, gives other strengths, by resonance.", "A separate calculation of its harmonic spectrum, by frozen waves, found no imaginary mode at its own wavevectors."]}, "run_times": {"this_property": ["r²SCAN DFPT Γ-point phonons, permittivity and Born charges with their ground state (18 atoms, 120 k-points, further k-points of its own for the field's response): 1.8 min on 16 vCPUs (AMD EPYC).", "r²SCAN DFPT Raman tensors and χ⁽²⁾ with their ground state (18 atoms, 4×4×4 k-mesh, 7×7×7 k-mesh for the density and further k-points of its own for the field's response): 10 min on 16 vCPUs (AMD EPYC).", "Together these used 3.2 vCPU-hours."]}}